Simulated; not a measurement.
{"material": "amorphous Si₉₅P₅ oxide", "family": "silicate glasses and oxynitrides", "design": {"base": "Si", "second": "P", "second_percent": 5, "third": null, "third_percent": 0, "fourth": null, "fourth_percent": 0, "nitrogen": 0}, "nominal_atomic_percent": {"O": 66.94, "P": 1.65, "Si": 31.4}, "method": "One cell of this glass, which learned potentials quenched from the melt and DFT then relaxed. One cell's values scatter about the glass's. Springs kept the hot anions from pairing. So fast a quench leaves more disorder than a real glass has, and the composition may really crystallise or unmix. VASP then calculated the cells in r²SCAN+rVV10 at one k-point, without spin. A cell counts as relaxed if no force is over 0.15 eV/Å. A learned potential proposes how the ions follow a strain or a field, and directions in which it slides are pinned. That can leave one cell's modulus a fifth too high. The moduli are Voigt's averages, an upper bound. Neighbours are counted within 1.32 times the cation's usual distance to its three nearest anions, and their means are over the cations. The mean bond length averages each kind of bond's median. The formation energy is from the elements' crystals and molecules, whose runs had their own cutoff and k-meshes, with no correction. The electrons' responses are plain r²SCAN's. The spectrum is of independent electrons on a finer mesh, with the empty bands raised by HSE06's shift. Tauc's line is fitted where α is 30,000 to 200,000 per cm, and no gap is given where it ends well below the cells' lowest transitions. The index is at 633 nm, from ε∞ in a finite field, with that spectrum's dispersion.", "check_against_measurements": {"summary": "Against measurements on dense films and bulk glasses of oxides and oxynitrides, this method's mean error, and its root-mean-square error in a change, were: density 1% low and 5% (45 cases); Young's modulus 18% low and 21% (29 cases); index 1% high and 3% (34 cases); dielectric constant κ 3% low and 37% (76 cases); Tauc gap 13% low and 23% (31 cases, and 1 with no value). Over amorphous materials of all sorts, they were 1% high and 2% for 50 bond lengths, and 1% high and 13% for 53 coordination numbers. No formation energy or thermal conductivity was compared.", "properties": {"density": {"bar": "met", "least_change_taken_as_resolved": "12%"}, "Young's modulus": {"bar": "missed, with an error in a change of 21% (23% among films), against a bar of 11% and 64% for predicting no change", "least_change_taken_as_resolved": "26%"}, "refractive index": {"bar": "missed, with an error in a change of 4.1% among films, against a bar of 3.5% and 19% for predicting no change", "least_change_taken_as_resolved": "7%"}, "dielectric constant κ": {"bar": "missed, with an error in a change of 37% (45% among films), against a bar of 15% and 90% for predicting no change", "least_change_taken_as_resolved": "45%"}, "Tauc gap": {"bar": "missed, with an error in a change of 23%, against a bar of 9% and 39% for predicting no change", "least_change_taken_as_resolved": "26%"}, "mean bond length": {"bar": "missed, with an error in a change of 2.7% among films, against a bar of 2% and 22% for predicting no change", "least_change_taken_as_resolved": "4%"}, "mean coordination number": {"bar": "missed, with an error in a change of 13% (15% among films), against a bar of 10% and 69% for predicting no change", "least_change_taken_as_resolved": "17%"}}}, "atoms_in_the_cell": {"O": 67, "P": 2, "Si": 31}, "density_g_per_cm3": 2.33, "youngs_modulus_gpa": 68.581, "mean_coordination": 3.97, "mean_bond_length_angstrom": 1.615, "formation_energy_ev_per_atom": -2.911, "static_dielectric_constant": 4.122, "refractive_index": 1.486, "tauc_gap_ev": 6.776, "bulk_modulus_gpa": 43.079, "shear_modulus_gpa": 27.773, "electronic_dielectric_constant": 2.185, "hse06_gap_between_levels_at_gamma_ev": 6.531, "failures": [], "structure_from_the_learned_potential": {"cubic_cell_side_angstrom": 11.299, "positions_angstrom": {"O": [[5.702, 2.137, 1.796], [0.727, 4.953, 4.805], [7.42, 10.482, 6.622], [6.694, 6.177, 10.173], [3.758, 7.736, 3.66], [8.369, 6.042, 1.042], [6.476, 1.865, 9.586], [4.017, 4.176, 10.427], [11.109, 0.442, 0.586], [5.256, 0.071, 5.297], [10.571, 10.252, 2.661], [8.628, 8.302, 2.25], [5.968, 4.888, 0.848], [1.856, 3.45, 0.392], [11.203, 9.468, 10.58], [4.191, 6.69, 10.949], [0.723, 9.279, 6.899], [2.148, 10.774, 11.017], [9.459, 1.331, 2.476], [3.405, 1.643, 10.436], [3.49, 5.131, 1.573], [8.195, 6.506, 8.138], [10.265, 3.683, 3.394], [6.593, 8.967, 0.556], [10.92, 8.372, 4.635], [3.366, 8.641, 1.116], [7.386, 0.31, 0.133], [10.286, 7.208, 6.866], [6.112, 8.06, 8.607], [1.832, 3.271, 9.101], [6.26, 7.709, 3.054], [5.737, 8.864, 5.31], [8.989, 1.77, 10.175], [4.812, 10.987, 0.316], [10.602, 3.957, 9.665], [0.236, 0.471, 9.391], [2.407, 3.224, 2.977], [5.787, 4.012, 3.664], [3.845, 10.225, 3.228], [7.838, 3.409, 2.325], [4.95, 10.02, 7.574], [3.032, 1.15, 4.285], [6.732, 10.374, 2.414], [1.204, 0.519, 7.018], [0.721, 1.237, 2.881], [3.726, 8.845, 9.676], [1.632, 7.514, 10.709], [1.521, 8.924, 2.903], [0.903, 5.164, 2.188], [3.889, 7.525, 7.365], [0.676, 10.702, 4.722], [0.676, 4.842, 7.426], [2.986, 1.004, 1.646], [10.461, 7.219, 9.502], [8.107, 4.125, 10.601], [10.09, 6.23, 3.106], [9.839, 0.086, 7.341], [10.986, 2.432, 7.69], [9.016, 9.026, 8.2], [5.191, 6.37, 5.279], [2.971, 10.254, 5.737], [10.016, 3.288, 0.824], [5.61, 5.624, 7.738], [7.926, 11.116, 9.136], [10.658, 7.373, 0.802], [3.131, 5.148, 6.421], [1.449, 7.015, 6.051]], "P": [[7.579, 1.036, 10.041], [6.305, 3.226, 2.561]], "Si": [[7.345, 5.319, 0.041], [5.873, 10.19, 6.238], [2.786, 3.125, 10.387], [8.553, 10.499, 7.777], [6.292, 10.594, 0.816], [3.119, 8.865, 2.697], [10.797, 0.476, 2.158], [11.171, 0.849, 7.874], [2.156, 4.253, 1.773], [9.457, 6.981, 1.808], [11.165, 5.039, 3.428], [0.035, 7.869, 10.72], [4.43, 6.125, 6.696], [3.818, 11.088, 4.611], [9.404, 2.927, 2.274], [6.646, 6.539, 8.615], [0.389, 3.655, 8.479], [3.383, 0.439, 0.203], [0.556, 10.928, 10.715], [0.169, 7.968, 6.113], [4.444, 5.233, 0.274], [1.435, 10.52, 6.13], [5.244, 7.668, 4.329], [7.083, 8.767, 2.138], [9.47, 3.287, 10.601], [9.479, 7.486, 8.227], [2.285, 1.627, 2.941], [4.617, 8.625, 8.331], [1.528, 5.413, 6.163], [3.193, 7.961, 10.944], [0.256, 9.527, 3.704]]}}, "structure_relaxed_by_dft": {"cubic_cell_side_angstrom": 11.262, "positions_angstrom": {"O": [[5.849, 2.024, 1.688], [0.744, 4.941, 4.812], [7.452, 10.362, 6.524], [6.704, 6.223, 10.175], [3.732, 7.673, 3.64], [8.326, 6.017, 1.096], [6.408, 1.964, 9.796], [4.008, 4.137, 10.381], [11.04, 0.489, 0.551], [5.293, 0.053, 5.216], [10.547, 10.222, 2.619], [8.615, 8.281, 2.276], [5.932, 4.87, 0.839], [1.845, 3.422, 0.386], [11.147, 9.434, 10.595], [4.18, 6.657, 10.823], [0.74, 9.295, 6.876], [2.127, 10.72, 11.044], [9.404, 1.321, 2.49], [3.373, 1.603, 10.368], [3.441, 5.166, 1.526], [8.161, 6.517, 8.109], [10.241, 3.65, 3.445], [6.565, 8.869, 0.55], [10.903, 8.358, 4.609], [3.392, 8.577, 1.088], [7.427, 0.165, 0.055], [10.22, 7.287, 6.861], [6.082, 8.061, 8.582], [1.822, 3.255, 9.053], [6.24, 7.627, 3.035], [5.709, 8.79, 5.277], [8.953, 1.77, 10.171], [4.811, 10.921, 0.287], [10.583, 3.942, 9.685], [0.278, 0.436, 9.329], [2.41, 3.235, 2.967], [5.556, 3.862, 3.566], [3.844, 10.169, 3.184], [7.791, 3.438, 2.482], [4.963, 10.017, 7.516], [3.041, 1.142, 4.261], [6.704, 10.31, 2.392], [1.229, 0.57, 6.946], [0.733, 1.242, 2.835], [3.685, 8.846, 9.607], [1.62, 7.475, 10.664], [1.517, 8.882, 2.842], [0.867, 5.139, 2.182], [3.887, 7.519, 7.306], [0.716, 10.675, 4.668], [0.634, 4.859, 7.432], [3.046, 1.038, 1.642], [10.415, 7.189, 9.494], [8.082, 4.142, 10.571], [10.044, 6.202, 3.151], [9.839, 0.064, 7.289], [10.922, 2.431, 7.683], [8.954, 9.056, 8.315], [5.176, 6.291, 5.262], [2.999, 10.213, 5.699], [9.936, 3.305, 0.882], [5.586, 5.608, 7.753], [7.773, 0.023, 8.923], [10.633, 7.318, 0.833], [3.111, 5.125, 6.444], [1.434, 7.008, 6.066]], "P": [[7.528, 1.075, 10.034], [6.264, 3.134, 2.535]], "Si": [[7.316, 5.321, 0.063], [5.886, 10.131, 6.169], [2.774, 3.092, 10.339], [8.521, 10.491, 7.733], [6.283, 10.506, 0.787], [3.118, 8.806, 2.661], [10.751, 0.491, 2.13], [11.158, 0.848, 7.824], [2.135, 4.252, 1.756], [9.43, 6.948, 1.845], [11.126, 5.015, 3.452], [0.027, 7.834, 10.711], [4.419, 6.091, 6.69], [3.837, 11.042, 4.561], [9.344, 2.921, 2.336], [6.621, 6.543, 8.61], [0.371, 3.651, 8.468], [3.386, 0.425, 0.203], [0.547, 10.892, 10.687], [0.171, 7.983, 6.102], [4.422, 5.221, 0.243], [1.467, 10.514, 6.084], [5.22, 7.586, 4.305], [7.059, 8.699, 2.135], [9.432, 3.287, 10.606], [9.428, 7.512, 8.24], [2.295, 1.638, 2.921], [4.596, 8.629, 8.275], [1.515, 5.407, 6.178], [3.183, 7.931, 10.87], [0.271, 9.5, 3.66]]}}, "run_times": ["melt and quench on the learned potential PET-MAD-S 1.6 (with VASP's single points, to correct its pressure), 5 runs (100 atoms): 3,804 to 7,170 s each on 4 vCPUs (AMD EPYC, Intel Xeon).", "r²SCAN+rVV10 relaxation in VASP, 6 runs (99 to 100 atoms): 264 to 518 s each on 16 vCPUs (AMD EPYC, Intel Xeon).", "r²SCAN response to a field in VASP, 4 runs (99 to 100 atoms): 648 to 1,640 s each on 16 vCPUs (AMD EPYC, Intel Xeon).", "r²SCAN response to a field in VASP (again, by damped steps, as the Born charges had missed their sum rule), 3 runs (99 to 100 atoms): 915 to 2,924 s each on 16 vCPUs (AMD EPYC, Intel Xeon).", "r²SCAN+rVV10 force constants in VASP, 4 runs (99 to 100 atoms): 518 to 717 s each on 16 vCPUs (AMD EPYC, Intel Xeon).", "r²SCAN+rVV10 elastic constants in VASP, 6 runs (99 to 100 atoms): 817 to 1,442 s each on 16 vCPUs (AMD EPYC).", "HSE06 levels in VASP, 4 runs (99 to 100 atoms): 117 to 160 s each on 16 vCPUs (AMD EPYC).", "r²SCAN optical spectrum in VASP, 4 runs (99 to 100 atoms): 417 to 1,061 s each on 16 vCPUs (AMD EPYC).", "melt and quench on the learned potential PET-MAD-S 1.6 (99 atoms): 6,777 s on 4 vCPUs (AMD EPYC)."]}